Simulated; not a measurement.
{"formula": "Y5Au4Ga", "space_group": "P4/mmm", "property": "electric field gradients and quadrupole couplings", "method": {"name": "r²SCAN", "program": "dft", "known_error": "These runs use's own PAW data, which differ from the ground state's."}, "notes": ["The gradients are for atoms at rest. Vzz is the tensor's principal value of largest size. A coupling is the size of eQVzz/h, for the isotope's tabulated quadrupole moment Q (Stone, IAEA, INDC(NDS)-0833, 2021). A site's number counts its element's sites in the structure's order.", "Spin–orbit coupling is left out, which can move the gradients at and beside Au. In our tests it moved some heavy elements' by next to nothing, and Bi's in Bi₂Se₃ by over half."], "caution": "Some of these results are doubtful; see the notes after them.", "values": {"sites": {"Y1": {"Vzz_1e21_V_per_m2": -0.46, "asymmetry": 0.0}, "Y2": {"Vzz_1e21_V_per_m2": -1.29, "asymmetry": 0.0}, "Y3": {"Vzz_1e21_V_per_m2": 0.59, "asymmetry": 0.0}, "Au1": {"Vzz_1e21_V_per_m2": 0.65, "asymmetry": 0.0, "Vzz_axis": "along c", "isotope": "197Au", "quadrupole_coupling_size_MHz": 8.65, "highest_NQR_line_MHz": 4.32}, "Au2": {"Vzz_1e21_V_per_m2": 1.18, "asymmetry": 0.0, "Vzz_axis": "along c", "isotope": "197Au", "quadrupole_coupling_size_MHz": 15.6, "highest_NQR_line_MHz": 7.78}, "Ga": {"Vzz_1e21_V_per_m2": -1.78, "asymmetry": 0.0, "isotope": "69Ga", "quadrupole_coupling_size_MHz": 7.36, "highest_NQR_line_MHz": 3.68}}}, "structure": {"cell": {"a": 3.578, "c": 17.964}, "sites": [["Y", "1a", 0, 0, 0], ["Y", "2g", 0, 0, 0.2001], ["Y", "2g", 0, 0, 0.4002], ["Au", "2h", 0.5, 0.5, 0.0991], ["Au", "2h", 0.5, 0.5, 0.3017], ["Ga", "1d", 0.5, 0.5, 0.5]], "relaxed_in": "r²SCAN", "starting_structure": "a calculated one from the Alexandria database"}, "ground_state": {"method": "r²SCAN", "program": "dft", "energy_above_hull_meV_per_atom": 55, "magnetic_order": "none"}, "notes_on_the_results": {"notes": ["At Au1, a coarser mesh of k-points changes the gradient by 13%.", "At Au2, a coarser mesh of k-points changes the gradient by 5%.", "By Löwdin's projections in the DFT code, Au1's d orbitals hold 9.60 electrons, and dxy + dx²−y² − (dxz + dyz)/2 − dz² is 0.00, with z along the axis of Vzz; Au2's d orbitals hold 9.59 electrons, and dxy + dx²−y² − (dxz + dyz)/2 − dz² is 0.00, with z along the axis of Vzz. These counts move charge from anions to cations, so they compare only between sites with like neighbours, and to about 0.03 electron. A positive imbalance makes Vzz more positive, but uneven p orbitals, which aren't counted, often outweigh it.", "The gradient at Au1 and Au2 is less sure than the known error says. Those of linear gold(I) were 11 to 38% too small, and those of square-planar gold(III) up to 1.9 mm/s off, most of all where the measured one is near zero.", "At Y1, Y2, Y3 and Ga, a coarser mesh of k-points may change the gradient by up to a quarter, or by 0.04 × 10²¹ V/m² where it is small."]}, "run_times": {"this_property": ["r²SCAN single point with electric field gradients (10 atoms, 1,734 k-points): 2.6 min on 4 vCPUs (Intel Xeon).", "r²SCAN single point with electric field gradients on a coarser k-mesh as a check (10 atoms, 800 k-points): 36 s on 4 vCPUs (Intel Xeon).", "r²SCAN single point (10 atoms, 392 k-points): 34 s on 4 vCPUs (AMD EPYC).", "Together these used 15 vCPU-minutes."]}}